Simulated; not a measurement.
{"title": "On fluorinated wurtzite ZnO(10-10), with 11.9 F per nm², SOCl₂ hands one Cl to one Zn atom, and leaves with one of the surface's halogen atoms", "sort": "barrier of a ligand exchange", "process": "A model of a step in thermal atomic layer etching. Materials and reagents are varied systematically, so this pair needn't be a known or workable etch.", "equation": "F* + SOCl₂ → Cl* + SOFCl", "notation": "A star marks what is bound to the surface. Each gas is the one written molecule, though some would condense or form dimers, as those of Al and Ga do strongly.", "surface": "fluorinated wurtzite ZnO(10-10), with 11.9 F per nm². The reacting atom is one of the top Zn atoms, chosen for its bonds to F. It starts with 4 F and 1 O as neighbours, of which no F is terminal. Only paths that hand the ligand to that atom were searched.", "series": [{"series": "On fluorides and fluorinated surfaces, SOCl₂ hands one Cl to a metal atom, and leaves with one of the surface's halogen atoms", "what_changes": "the surface", "here": "fluorinated wurtzite ZnO(10-10), with 11.9 F per nm²"}, {"series": "On fluorinated wurtzite ZnO(10-10), with 11.9 F per nm², a reagent hands one Cl to one Zn atom, and leaves with one of the surface's halogen atoms", "what_changes": "the reagent", "here": "SOCl₂"}], "method": {"slab": "The slab was cut from the bulk crystal, with 4 bilayers, of which the lowest 2 are held. Some of the top layer's O were each exchanged for two F, at places that were sought with the learned potential PET-MAD and ranked in r²SCAN+rVV10. That layer is an oxyfluoride, with about a quarter of the F below the surface. Its back has the same ending, which is held too. For this record DFT relaxed all but the 72 held atoms of the slab's 144 (Zn₆₄O₄₈F₃₂), in a periodic cell of 12.23 by 12.23 Å at 116° (1.34 nm²) that is 30 Å high.", "dft": "Plane-wave PAW DFT, with a cutoff of 570 eV (around which the plane waves fade out), the Γ point alone, Gaussian smearing of 0.02 eV and a dipole correction. Each gas is one molecule in a box, at the same cutoff. Structures were converged on r²SCAN+rVV10's own forces, to 0.03 eV/Å unless a doubt says otherwise, by our optimiser, in which a learned potential only chooses the next point. Each energy is then a single point with a search for lower electronic states, magnetic ones included. The values in HSE06-D3(BJ), rev-vdW-DF2, RPBE and ωB97M-V are such single points on r²SCAN+rVV10's structures, and not those methods' own minima or saddles. RPBE has no dispersion term, so can put a state that dispersion binds, as it does a large adsorbed molecule, far too high.", "search": "Paths were searched with the potential PET-MAD (PET-MAD-S 1.6, learned from r²SCAN without spin), with D3(BJ) added. From 32 choices of reacting atoms it relaxed 303 poses with the bonds half made, tried to climb from 38 of them to saddles, and drove the bonds from 20 other starts, and found 27 paths, repeats included. The choices were of these sorts: S goes to a bridging F of the same Zn atom; S goes to a bridging F that isn't bonded to that Zn atom. 7 of the lowest paths were then tried in DFT. The record gives one that runs downhill from the gas if there is one, and otherwise the lowest, preferring those without side reactions. Each saddle has a negative curvature in DFT, and was followed down on both sides. A lower path, or another reaction altogether, may exist. Any barrier between the gas and the path's start wasn't searched for in DFT. Where a path's products lie above its saddle, it was ranked mostly by their energy in the potential. The potential also searched for deeper bound states, from about 30 starts in which the ligand had already passed. In r²SCAN+rVV10, none had a rise to the products over 0.1 eV above the path's largest.", "zero_point_terms": "They are harmonic, from the vibrations of 18 atoms at and around the reacting bonds, with all the others held.", "warnings": "The optimiser's points go through the program's interface for dynamics, which can warn of a trajectory's energy whenever the search jumps to an unrelated structure. A real change of electronic state at a given structure shows against its single point, and is then listed as a doubt."}, "known_errors": ["This sort missed our check against the temperatures at which chlorosilanes begin to exchange Cl for F on fluoride powders, which tests only an order. Over 14 cases, the path's highest point over the free reagent in r²SCAN+rVV10 put 16 of 22 like pairs (73%) in the measured order, where the mark was 75% and chance gives 50%. No other reagent or sort of surface was tested. Si(CH₃)₄, which doesn't react, lay above SiCl₄ on 5 of the 5 fluorides that have both values, where the mark was 5 of 6. No single step's measured barrier was found.", "A search with twice the effort and another seed led DFT to a highest saddle or a product over 0.1 eV lower in 8 of 28 repeated cases (by up to 1.19 eV), and to another sort of outcome in 3. On bare oxides alone, it found a lower one in 4 of 7. A finer k-mesh changed 14 cases' energies by 0.003 eV on average (0.4% of their mean size), and by at most 0.01.", "Molecules and crystals passed our check of the changes between like cases, against measured or tabulated enthalpies, which include the vibrations that these energies lack. r²SCAN+rVV10's mean errors, with their shares of the enthalpies' mean size, were 0.17 eV (5%) for 19 sublimations of halides, 0.10 eV (9%) for 13 gaseous dimers and adducts, 0.31 eV (33%) for 9 gas reactions that each exchange two to four F for Cl (half of it from InF₃ alone) and 0.33 eV (35%) for 4 reactions that form gaseous acetylacetonates. In the first two groups its values mostly lie above the enthalpies. On r²SCAN+rVV10's structures the four shares were 4, 8, 50 and 52% in HSE06-D3(BJ); 11, 10, 39 and 46% in rev-vdW-DF2; 43, 42, 41 and 53% in RPBE; 4, 5, 35 and 24% in ωB97M-V.", "Energies are electronic ones, extrapolated to no smearing, with no zero-point, thermal or entropy terms and no spin–orbit coupling. They hold for this slab and coverage, and the slab's size wasn't varied for this case."], "doubts": ["Some of these results are doubtful; see the notes after them."], "reacting_bonds": {"site_and_mechanism": "S goes to a bridging F that isn't bonded to that Zn atom", "bonds_to_form": ["Cl148–Zn131", "S145–F141"], "bonds_to_break": ["S145–Cl148"], "bonds_free_to_break_or_stay": ["F141–Zn130", "F141–Zn136"]}, "outcome": "One saddle was found on the path. The step's largest rise is from the path's start to the products apart.", "values": [{"quantity": "barrier", "definition": "The energy of the saddle less that of the path's start.", "eV": {"r²SCAN+rVV10": 0.61, "HSE06-D3(BJ)": 0.86, "rev-vdW-DF2": 0.61, "RPBE": 0.98, "ωB97M-V": 0.75}, "agreement": "The slab's 4 methods with dispersion span 0.25 eV, or 41% of r²SCAN+rVV10's value.", "zero_point_term_to_add_eV": {"r²SCAN+rVV10": -0.02}}, {"quantity": "saddle's energy from the gas", "definition": "The energy of the saddle less that of the reactants apart. It's negative where the saddle lies below the gas's level.", "eV": {"r²SCAN+rVV10": 0.0, "HSE06-D3(BJ)": 0.37, "rev-vdW-DF2": 0.29, "RPBE": 1.67, "ωB97M-V": 0.19}, "agreement": "The slab's 4 methods with dispersion span 0.37 eV.", "zero_point_term_to_add_eV": {"r²SCAN+rVV10": 0.01}}, {"quantity": "reverse barrier", "definition": "The energy of the saddle less that of the path's end.", "eV": {"r²SCAN+rVV10": 0.47, "HSE06-D3(BJ)": 0.6, "rev-vdW-DF2": 0.28, "RPBE": 0.24, "ωB97M-V": 0.66}, "agreement": "The slab's 4 methods with dispersion span 0.38 eV, or 81% of r²SCAN+rVV10's value.", "zero_point_term_to_add_eV": {"r²SCAN+rVV10": -0.04}}, {"quantity": "largest rise", "definition": "Each method's own largest rise from one state to a later one, between the reactants and the products, among the states that it calculated. In r²SCAN+rVV10 it's from the path's start to the products apart.", "eV": {"r²SCAN+rVV10": 0.84, "HSE06-D3(BJ)": 0.86, "rev-vdW-DF2": 0.82, "RPBE": 1.67, "ωB97M-V": 0.75}, "agreement": "The slab's 4 methods with dispersion span 0.11 eV, or 13% of r²SCAN+rVV10's value.", "zero_point_term_to_add_eV": {"r²SCAN+rVV10": 0.01}}, {"quantity": "adsorption energy", "definition": "The energy of the path's start less that of the reactants apart. It's negative where the gas binds, before it reacts. Only places near the reacting sites were searched.", "eV": {"r²SCAN+rVV10": -0.61, "HSE06-D3(BJ)": -0.49, "rev-vdW-DF2": -0.32, "RPBE": 0.69, "ωB97M-V": -0.56}, "agreement": "The slab's 4 methods with dispersion agree on the sign, and span 0.29 eV, or 48% of r²SCAN+rVV10's value. RPBE, without dispersion, has the opposite sign to r²SCAN+rVV10.", "zero_point_term_to_add_eV": {"r²SCAN+rVV10": 0.03}}, {"quantity": "reaction energy", "definition": "The energy of the products apart less that of the reactants apart. It's negative where the step releases energy. The surface after was relaxed from this path's end, and may not be in its lowest form.", "eV": {"r²SCAN+rVV10": 0.23, "HSE06-D3(BJ)": 0.35, "rev-vdW-DF2": 0.49, "RPBE": 1.12, "ωB97M-V": 0.17}, "agreement": "The slab's 4 methods with dispersion agree on the sign, and span 0.32 eV, or 139% of r²SCAN+rVV10's value. RPBE, without dispersion, has the same sign as r²SCAN+rVV10.", "zero_point_term_to_add_eV": {"r²SCAN+rVV10": 0.03}}, {"quantity": "reaction energy before anything leaves", "definition": "The energy of the path's end less that of the reactants apart.", "eV": {"r²SCAN+rVV10": -0.47, "HSE06-D3(BJ)": -0.23, "rev-vdW-DF2": 0.01, "RPBE": 1.42, "ωB97M-V": -0.47}, "agreement": "The slab's 4 methods with dispersion lie on both sides of zero, and span 0.48 eV, or 102% of r²SCAN+rVV10's value. RPBE, without dispersion, has the opposite sign to r²SCAN+rVV10.", "zero_point_term_to_add_eV": {"r²SCAN+rVV10": 0.05}}, {"quantity": "desorption energy of what leaves", "definition": "The energy of the products apart less that of the path's end. It includes the surface's relaxation afterwards, and no barrier to it was searched for.", "eV": {"r²SCAN+rVV10": 0.71, "HSE06-D3(BJ)": 0.57, "rev-vdW-DF2": 0.49, "RPBE": -0.31, "ωB97M-V": 0.63}, "agreement": "The slab's 4 methods with dispersion agree on the sign, and span 0.22 eV, or 31% of r²SCAN+rVV10's value. RPBE, without dispersion, has the opposite sign to r²SCAN+rVV10.", "zero_point_term_to_add_eV": {"r²SCAN+rVV10": -0.02}}, {"quantity": "reaction energy once the surface has settled", "definition": "The same equation's energy, with the surface after in the lowest form that a separate search found for the ligand on that atom. It was relaxed by DFT, at a cutoff of 570 eV throughout, and no path to it was calculated. This record's doubts don't cover that form.", "eV": {"r²SCAN+rVV10": -0.63, "rev-vdW-DF2": -0.53, "RPBE": -0.36, "HSE06-D3(BJ)": -0.72, "ωB97M-V": -0.73}, "agreement": "The slab's 4 methods with dispersion agree on the sign, and span 0.20 eV, or 32% of r²SCAN+rVV10's value. RPBE, without dispersion, has the same sign as r²SCAN+rVV10."}], "rate_constants": {"about": "log₁₀ of rates in s⁻¹ over one saddle at one site, by harmonic transition-state theory. Each takes its method's energies, and r²SCAN+rVV10's quantum vibrations of the atoms that the zero-point terms cover, with those under 50 cm⁻¹ raised to that. The spread is that of the methods with dispersion. It isn't the whole error, since tunnelling, other paths, anharmonic motion and the other atoms' entropy are left out. None is given where a barrier is too low for the theory, or from a molecule that the method binds by under 3kT. They haven't been checked against measurements, and aren't rates of growth or etching.", "tables": [{"of": "From the gas over the saddle. It's for a free site and an ideal gas at 1 Torr, and holds while adsorbed molecules mostly desorb again. None is given where they would mostly fill the site. The products lie above this saddle, so the whole step can be far slower.", "rates": [{"celsius": 150, "log10_per_second": {"r²SCAN+rVV10": -0.5, "HSE06-D3(BJ)": -4.9, "rev-vdW-DF2": -3.9, "RPBE": -20.3, "ωB97M-V": -2.8}, "spread_in_decades": 4.4}, {"celsius": 250, "log10_per_second": {"r²SCAN+rVV10": -0.3, "HSE06-D3(BJ)": -3.9, "rev-vdW-DF2": -3.1, "RPBE": -16.4, "ωB97M-V": -2.2}, "spread_in_decades": 3.6}, {"celsius": 350, "log10_per_second": {"r²SCAN+rVV10": -0.2, "HSE06-D3(BJ)": -3.2, "rev-vdW-DF2": -2.5, "RPBE": -13.6, "ωB97M-V": -1.7}, "spread_in_decades": 3.0}]}, {"of": "From the path's start over the saddle. The molecule can desorb instead, so this doesn't rank gases by how readily they react. The products lie above this saddle, so the whole step can be far slower.", "rates": [{"celsius": 150, "log10_per_second": {"r²SCAN+rVV10": 5.2, "HSE06-D3(BJ)": 2.3, "rev-vdW-DF2": 5.2, "RPBE": null, "ωB97M-V": 3.5}, "spread_in_decades": 2.9}, {"celsius": 250, "log10_per_second": {"r²SCAN+rVV10": 6.6, "HSE06-D3(BJ)": 4.2, "rev-vdW-DF2": 6.6, "RPBE": null, "ωB97M-V": 5.2}, "spread_in_decades": 2.4}, {"celsius": 350, "log10_per_second": {"r²SCAN+rVV10": 7.5, "HSE06-D3(BJ)": 5.5, "rev-vdW-DF2": 7.5, "RPBE": null, "ωB97M-V": 6.4}, "spread_in_decades": 2.0}]}, {"of": "Backwards from the path's end over the saddle. The molecule can desorb instead, so this doesn't rank gases by how readily they react.", "rates": [{"celsius": 150, "log10_per_second": {"r²SCAN+rVV10": 7.7, "HSE06-D3(BJ)": 6.2, "rev-vdW-DF2": 10.0, "RPBE": null, "ωB97M-V": 5.5}, "spread_in_decades": 4.5}, {"celsius": 250, "log10_per_second": {"r²SCAN+rVV10": 8.7, "HSE06-D3(BJ)": 7.5, "rev-vdW-DF2": 10.6, "RPBE": null, "ωB97M-V": 6.9}, "spread_in_decades": 3.7}, {"celsius": 350, "log10_per_second": {"r²SCAN+rVV10": 9.4, "HSE06-D3(BJ)": 8.4, "rev-vdW-DF2": 11.0, "RPBE": null, "ωB97M-V": 7.9}, "spread_in_decades": 3.1}]}]}, "states": {"about": "All of these are r²SCAN+rVV10's, unless a key names another method. An atom's number is its place in the cell, and a bonded neighbour is any atom within about 1.3 times the sum of the covalent radii, which at a saddle can be a mere contact. Energies count from the surface before the step, with any arriving gas far away. An imaginary wavenumber is from DFT's curvature along a direction that the optimiser's model gave, so its size is a lower limit. Stiff vibrations are the harmonic ones above 1300 cm⁻¹, of the atoms around the reacting bonds alone. A slab's gap and edges are those of the whole thin slab at its k-points, surface states and underside included, so they aren't the material's own. Where a molecule has no bound empty level, its LUMO is a state of its box. The dipole is the whole cell's, and is positive where its positive end is on top.", "in_order": [{"state": "the surface before the step", "is": "a minimum", "lengths_Å": {"F141–Zn130": 1.94, "F141–Zn136": 1.94}, "bonded_neighbours_Å": {"Zn130": "F138 1.92, F141 1.94, F123 2.08, F106 2.23, O120 2.01", "Zn131": "F139 1.92, F144 1.94, F122 2.08, F107 2.23, O117 2.01", "Zn136": "O128 1.90, O120 2.09, F141 1.94, F139 1.95", "F141": "Zn130 1.94, Zn136 1.94"}, "bader_charges_e": {"Zn130": 1.46, "Zn131": 1.46, "Zn136": 1.41, "F141": -0.74}, "gap_eV": {"r²SCAN+rVV10": 1.79, "HSE06-D3(BJ)": 3.08}, "band_edges_from_the_vacuum_eV": {"r²SCAN+rVV10": {"highest_filled": -7.93, "lowest_empty": -6.14}, "HSE06-D3(BJ)": {"highest_filled": -8.88, "lowest_empty": -5.8}}, "dipole_e_Å": -0.04}, {"state": "the arriving gas", "is": "a molecule of SOCl₂", "lengths_Å": {"S145–Cl148": 2.09}, "bonded_neighbours_Å": {"S145": "O146 1.44, Cl147 2.09, Cl148 2.09", "Cl148": "S145 2.09"}, "bader_charges_e": {"S145": 1.76, "Cl148": -0.27}, "homo_lumo_gap_eV": {"r²SCAN+rVV10": 4.44, "HSE06-D3(BJ)": 5.38}}, {"state": "the path's start", "is": "a minimum", "energy_eV": -0.61, "lengths_Å": {"Cl148–Zn131": 3.62, "S145–F141": 3.17, "S145–Cl148": 2.09, "F141–Zn130": 1.95, "F141–Zn136": 1.97}, "bonded_neighbours_Å": {"Zn130": "F138 1.92, F141 1.95, F123 2.08, F106 2.23, O120 2.01", "Zn131": "F139 1.92, F144 1.94, F122 2.08, F107 2.29, O117 2.00", "Zn136": "O128 1.92, O120 2.03, F139 1.96, F141 1.97", "F141": "Zn130 1.95, Zn136 1.97", "S145": "O146 1.45, Cl147 2.07, Cl148 2.09", "Cl148": "S145 2.09"}, "bader_charges_e": {"Zn130": 1.46, "Zn131": 1.46, "Zn136": 1.41, "F141": -0.75, "S145": 1.76, "Cl148": -0.24, "sum over the atoms from the gas": 0.01}, "gap_eV": {"r²SCAN+rVV10": 1.78, "HSE06-D3(BJ)": 3.04}, "dipole_e_Å": 0.19, "other_bonds_since_the_reactants": "Zn134–O146 formed"}, {"state": "the saddle", "is": "a saddle", "energy_eV": 0.0, "lengths_Å": {"Cl148–Zn131": 3.04, "S145–F141": 2.13, "S145–Cl148": 2.93, "F141–Zn130": 2.15, "F141–Zn136": 2.18}, "angles_deg": {"S145–Cl148–Zn131": 93, "Cl148–S145–F141": 139, "Zn130–F141–S145": 142, "Zn136–F141–S145": 86}, "imaginary_wavenumber_per_cm": 93, "bonded_neighbours_Å": {"Zn130": "F138 1.88, F123 2.04, F141 2.15, O120 1.93", "Zn131": "F144 1.91, F139 1.91, F122 2.03, O117 2.01", "Zn136": "O128 1.95, O120 1.99, F139 1.99, F107 2.11, F141 2.18", "F141": "S145 2.13, Zn130 2.15, Zn136 2.18", "S145": "O146 1.43, Cl147 2.06, F141 2.13", "Cl148": "Zn132 2.42, Zn110 2.62"}, "bader_charges_e": {"Zn130": 1.45, "Zn131": 1.44, "Zn136": 1.42, "F141": -0.68, "S145": 1.93, "Cl148": -0.59}, "gap_eV": {"r²SCAN+rVV10": 1.83, "HSE06-D3(BJ)": 3.09}, "dipole_e_Å": 0.27, "other_bonds_since_the_reactants": "F107–Zn136, Zn110–Cl148 and Zn132–Cl148 formed, and F107–Zn131 parted"}, {"state": "the path's end", "is": "a minimum", "energy_eV": -0.47, "lengths_Å": {"Cl148–Zn131": 2.64, "S145–F141": 1.71, "S145–Cl148": 3.9, "F141–Zn130": 3.05, "F141–Zn136": 2.3}, "bonded_neighbours_Å": {"Zn130": "F138 1.86, F123 2.02, F106 2.08, O120 1.87", "Zn131": "F139 1.92, F144 1.92, F122 2.02, O117 2.02, Cl148 2.64", "Zn136": "O128 1.92, O120 2.03, F139 1.96, F107 2.00, F141 2.30", "F141": "S145 1.71, Zn136 2.30", "S145": "O146 1.44, F141 1.71, Cl147 2.07", "Cl148": "Zn115 2.42, Zn110 2.42, Zn132 2.56, Zn131 2.64"}, "bader_charges_e": {"Zn130": 1.42, "Zn131": 1.42, "Zn136": 1.42, "F141": -0.65, "S145": 2.11, "Cl148": -0.61}, "gap_eV": {"r²SCAN+rVV10": 1.84, "HSE06-D3(BJ)": 3.13}, "dipole_e_Å": 0.36, "other_bonds_since_the_reactants": "Zn91–F122, F107–Zn136, Zn110–Cl148, Zn115–Cl148 and Zn132–Cl148 formed, and F107–Zn131 and Zn115–F122 parted"}, {"state": "the surface after the step", "is": "a minimum", "lengths_Å": {"Cl148–Zn131": 2.61}, "bonded_neighbours_Å": {"Zn130": "F138 1.86, F123 2.03, F106 2.05, O120 1.87", "Zn131": "F144 1.92, F139 1.93, F122 2.01, O117 2.03, Cl148 2.61", "Zn136": "O128 1.88, O120 2.04, F139 1.95, F107 2.00", "Cl148": "Zn115 2.40, Zn110 2.42, Zn132 2.58, Zn131 2.61"}, "bader_charges_e": {"Zn130": 1.41, "Zn131": 1.42, "Zn136": 1.39, "Cl148": -0.6}, "gap_eV": {"r²SCAN+rVV10": 1.82, "HSE06-D3(BJ)": 3.11}, "band_edges_from_the_vacuum_eV": {"r²SCAN+rVV10": {"highest_filled": -7.62, "lowest_empty": -5.8}, "HSE06-D3(BJ)": {"highest_filled": -8.53, "lowest_empty": -5.42}}, "dipole_e_Å": 0.23, "other_bonds_since_the_reactants": "Zn91–F122, F107–Zn136, Zn110–Cl148, Zn115–Cl148 and Zn132–Cl148 formed, and F107–Zn131 and Zn115–F122 parted"}, {"state": "the leaving gas", "is": "a molecule of SOClF", "lengths_Å": {"S145–F141": 1.61}, "stiff_vibrations_per_cm": [1303], "bonded_neighbours_Å": {"F141": "S145 1.61", "S145": "O146 1.43, F141 1.61, Cl147 2.09"}, "bader_charges_e": {"F141": -0.67, "S145": 2.22}, "homo_lumo_gap_eV": {"r²SCAN+rVV10": 5.14, "HSE06-D3(BJ)": 6.18}}]}, "structures": {"about": "Positions in Å of the reacting groups and the atoms that hold them, with the vacuum along +z. The minima and saddles are r²SCAN+rVV10's. The slab is periodic in its plane, so two bonded atoms may be printed a cell apart.", "the path's start": "F106 7.74 -0.71 15.84; F107 11.13 4.68 15.83; Zn110 13.66 2.75 16.07; Zn115 15.74 5.55 16.18; O117 12.84 7.11 16.27; O120 9.41 1.65 16.24; F122 14.08 4.53 16.80; F123 10.72 -0.98 16.89; O128 12.38 1.81 17.01; Zn130 9.03 0.09 17.46; Zn131 12.42 5.58 17.49; Zn132 16.89 2.84 17.47; Zn134 15.28 -0.42 17.84; Zn136 10.69 2.54 17.54; F138 7.96 -1.27 18.27; F139 11.27 4.26 18.28; F141 9.89 1.23 18.78; F144 13.29 6.68 18.82; S145 12.93 1.56 19.66; O146 13.67 0.43 19.14; Cl147 12.89 1.28 21.71; Cl148 14.17 3.25 19.64", "the saddle": "F106 7.74 -0.76 15.88; F107 10.88 4.41 15.77; Zn110 13.79 2.83 16.21; Zn115 15.71 5.58 16.19; O117 12.87 7.21 16.27; O120 9.37 1.67 16.25; F122 13.76 4.80 16.21; F123 10.80 -0.98 16.90; O128 12.33 1.86 16.89; Zn130 9.19 0.16 17.44; Zn131 12.61 5.72 17.60; Zn132 16.70 2.85 17.69; Zn134 15.35 -0.51 17.76; Zn136 10.68 2.86 17.18; F138 8.15 -1.12 18.34; F139 11.39 4.39 18.22; F141 10.41 1.36 18.74; F144 13.35 6.95 18.86; S145 12.44 1.74 19.25; O146 13.05 0.44 19.14; Cl147 12.01 1.97 21.25; Cl148 14.58 3.62 18.58", "the path's end": "F106 7.67 -0.78 15.84; F107 10.41 4.14 15.64; Zn110 13.74 2.94 16.11; Zn115 15.78 5.59 16.26; O117 12.92 7.35 16.30; O120 9.37 1.65 16.35; F122 12.82 4.79 15.84; F123 10.73 -0.94 16.87; O128 12.37 1.92 16.94; Zn130 8.99 0.04 17.22; Zn131 12.55 5.82 17.56; Zn132 16.75 2.86 17.53; Zn134 15.25 -0.37 17.74; Zn136 10.74 2.90 17.17; F138 8.10 -1.13 18.35; F139 11.24 4.53 18.14; F141 10.75 1.67 19.11; F144 13.28 6.99 18.89; S145 12.41 1.44 19.42; O146 12.66 0.08 19.01; Cl147 12.12 1.34 21.47; Cl148 14.64 4.26 17.93"}, "notes_on_the_results": {"doubts": ["This path leaves the surface 0.86 eV above its lowest form, so its reaction energy, and any rise to its products, overstate what the exchange has to cost."]}, "run_times": ["search for a molecule's low forms with the learned potential OrbMol-v2, 2 runs (4 atoms): 10 to 12 s each on 8 vCPUs (AMD EPYC).", "search for the step's paths with the learned potential PET-MAD and D3(BJ) (148 atoms): 8,162 s on 16 vCPUs (AMD EPYC).", "r²SCAN+rVV10 relaxation, with the learned potential PET-MAD choosing the steps, 13 runs (144 to 148 atoms): 44 to 161 s each on 16 vCPUs (AMD EPYC, Intel Xeon).", "r²SCAN+rVV10 single point, with a search for lower electronic states, 16 runs (144 to 148 atoms): 71 to 253 s each on 16 vCPUs (AMD EPYC, Intel Xeon).", "r²SCAN+rVV10 relaxation of a molecule in the DFT code, with the learned potential PET-MAD choosing the steps, 3 runs (4 atoms): 16 to 29 s each on 8 vCPUs (AMD EPYC, Intel Xeon).", "r²SCAN+rVV10 single point of a molecule in the DFT code, with a search for lower electronic states, 5 runs (4 atoms): 19 to 64 s each on 8 vCPUs (AMD EPYC).", "r²SCAN+rVV10 search for saddles and their ends in the DFT code, with the learned potential PET-MAD choosing the steps (148 atoms): 2,219 s on 16 vCPUs (Intel Xeon).", "rev-vdW-DF2 single point of a molecule in the DFT code, with a search for lower electronic states, 4 runs (4 atoms): 14 to 41 s each on 8 vCPUs (AMD EPYC).", "RPBE single point of a molecule in the DFT code, with a search for lower electronic states, 4 runs (4 atoms): 9 to 23 s each on 8 vCPUs (AMD EPYC).", "HSE06-D3(BJ) single point of a molecule in the DFT code, with a search for lower electronic states, 4 runs (4 atoms): 22 to 52 s each on 8 vCPUs (AMD EPYC).", "ωB97M-V single point of a molecule in the DFT code, with a search for lower electronic states, 4 runs (4 atoms): 43 to 164 s each on 8 vCPUs (AMD EPYC).", "rev-vdW-DF2 single point, with a search for lower electronic states, 3 runs (144 atoms): 48 to 76 s each on 16 vCPUs (AMD EPYC).", "RPBE single point, with a search for lower electronic states, 3 runs (144 atoms): 33 to 54 s each on 16 vCPUs (AMD EPYC).", "HSE06-D3(BJ) single point, with a search for lower electronic states, 2 runs (144 atoms): 15 to 17 s each on one H100.", "ωB97M-V single point, with a search for lower electronic states (144 atoms): 29 s on one H100.", "rev-vdW-DF2 single points on 4 structures in the DFT code, with a search for lower electronic states (148 atoms): 310 s on 16 vCPUs (AMD EPYC).", "RPBE single points on 4 structures in the DFT code, with a search for lower electronic states (148 atoms): 281 s on 16 vCPUs (AMD EPYC).", "HSE06-D3(BJ) single points on 4 structures in the DFT code, with a search for lower electronic states (148 atoms): 55 s on one H200.", "ωB97M-V single points on 4 structures in the DFT code, with a search for lower electronic states (148 atoms): 119 s on one H200.", "r²SCAN+rVV10 force constants by finite differences in the DFT code, 5 runs (144 to 148 atoms): 753 to 1,886 s each on 16 vCPUs (AMD EPYC, Intel Xeon).", "r²SCAN+rVV10 force constants by finite differences in the DFT code, 2 runs (4 atoms): 74 to 127 s each on 8 vCPUs (AMD EPYC).", "search for bound states with the learned potential PET-MAD and D3(BJ) (148 atoms): 351 s on 16 vCPUs (AMD EPYC).", "HSE06-D3(BJ) single point, with a search for lower electronic states (144 atoms): 15 s on one H200.", "ωB97M-V single point, with a search for lower electronic states, 2 runs (144 atoms): 29 to 31 s each on one H200.", "search for low forms with the learned potential PET-MAD and D3(BJ) (144 atoms): 975 s on 16 vCPUs (AMD EPYC).", "r²SCAN+rVV10 relaxation of a molecule in the DFT code, with the learned potential OrbMol-v2 choosing the steps, 2 runs (4 atoms): 31 to 32 s each on 16 vCPUs (AMD EPYC)."]}